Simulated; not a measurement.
{"formula": "Sr4AsPBr2", "space_group": "P2/m", "property": "lattice thermal conductivity", "of": {"temperature_K": 300}, "method": {"name": "the phonons' Boltzmann equation with three-phonon, four-phonon and isotope scattering, and wave-like tunnelling between branches, on forces from r²SCAN+rVV10", "program": "The DFT code, phono3py 4.13 and FourPhonon 1.3, with our own scripts for the force constants", "known_error": "In our test of r²SCAN near 300 K on 44 crystals that are bonded in three dimensions, it lay typically 13% above single crystals' measured values and 50% above polycrystals', and one in ten was off by a factor of 2."}, "notes": ["As and P are ordered here on sites with like surroundings, over which a real sample may mix them at random. The conductivity is the ordered model's. Scattering by disorder is left out, so the disordered alloy's may be several times lower, above all where it mixes unlike masses.", "The conductivity is a mean over directions, for the perfect lattice as it is at 0 K, whether or not that survives to this temperature.", "The force constants were fitted to the forces in 178 randomly displaced supercells, with Born charges found by perturbation theory with r²SCAN.", "The strongest bonds set the cubic forces' share, which says little of a loosely held atom.", "The carriers' medians are weighted by the heat that each mode carries, and that of the free path needn't be the product of the other two. These medians follow whichever modes still carry the heat, so more scattering can raise them.", "Branches are counted from the lowest at each wavevector.", "The phonons' mesh has 1,377 wavevectors, and a listed mode's share of the heat is that of all its equivalent wavevectors together. The modes nearest Γ also stand for the longer waves that the mesh misses, so their shares, and those of the lowest frequencies, depend on the mesh. The four-phonon rates are sampled at random, so the lifetime and share of a mode that is scattered mostly that way can be far off.", "Tunnelling between branches is in the conductivity, and is left out of the shares of the heat and of the medians.", "An element's sites are numbered in the order in which the structure lists them.", "Wavevectors q are in the reciprocal axes of the conventional cell.", "The remaining notes are on the crystal's structure and ground state.", "The gap in r²SCAN+rVV10 is typically 20 to 30% too narrow, by our tests."], "structure": {"cell": {"a": 7.774, "b": 4.487, "c": 7.767, "beta": 109.49}, "sites": [["Sr", "2m", 0.266, 0, 0.7881], ["Sr", "2n", 0.2412, 0.5, 0.2132], ["As", "1a", 0, 0, 0], ["P", "1e", 0.5, 0.5, 0], ["Br", "1f", 0, 0.5, 0.5], ["Br", "1g", 0.5, 0, 0.5]], "relaxed_in": "r²SCAN+rVV10", "starting_structure": "a calculated one from the Alexandria database"}, "values": {"conductivity_W_per_m_K": 2.0, "conductivity_by_axis_W_per_m_K": {"a": 2.2, "b": 2.4, "c": 1.5}, "principal_conductivities_W_per_m_K": [1.4, 2.2, 2.4], "isotopically_pure_conductivity_W_per_m_K": 2.0, "conductivity_in_100_nm_grains_W_per_m_K": 1.6, "conductivity_by_axis_within_one_100_nm_grain_W_per_m_K": {"a": 1.7, "b": 2.0, "c": 1.2}, "frequency_below_which_heat_is_carried_in_100_nm_grains_cm-1": {"50%": 56, "90%": 128}, "percent_of_heat_by_the_lowest_three_branches_in_100_nm_grains": 62, "lattice_thermal_diffusivity_mm2_per_s": 1.6, "isochoric_heat_capacity_MJ_per_m3_K": 1.25, "heat_carriers": {"median_free_path_nm": 15, "median_speed_km_per_s": 1.8, "median_lifetime_ps": 7.1, "percent_of_heat_capacity_that_carries_half_the_heat": 3.1}, "frequency_below_which_heat_is_carried_cm-1": {"50%": 51, "90%": 121}, "percent_of_heat_by_frequency_cm-1": {"0 to 20": 13, "20 to 40": 20, "40 to 60": 31, "60 to 80": 15, "80 to 100": 7, "100 to 120": 4, "120 to 140": 3, "140 to 160": 2, "160 to 180": 1, "180 to 200": 1, "over 200": 4}, "percent_of_heat_by_branch": {"1": 27, "2": 21, "3": 20, "4": 4, "5": 3, "6": 2, "7 to 24": 22}, "modes_that_carry_the_most_heat": [{"branch": 2, "at": "q = (1/9, 0, −1/9)", "equivalent_wavevectors": 2, "frequency_cm-1": 13, "speed_km_per_s": 2.2, "lifetime_ps": 240, "percent_of_heat": 2.8}, {"branch": 1, "at": "q = (0, 1/17, 1/9)", "equivalent_wavevectors": 4, "frequency_cm-1": 14, "speed_km_per_s": 2.1, "lifetime_ps": 130, "percent_of_heat": 2.2}, {"branch": 3, "at": "q = (1/9, 0, 0)", "equivalent_wavevectors": 2, "frequency_cm-1": 20, "speed_km_per_s": 3.9, "lifetime_ps": 43, "percent_of_heat": 1.6}, {"branch": 1, "at": "q = (1/9, 0, −1/9)", "equivalent_wavevectors": 2, "frequency_cm-1": 12, "speed_km_per_s": 2.0, "lifetime_ps": 140, "percent_of_heat": 1.4}, {"branch": 1, "at": "q = (0, 1/17, 0)", "equivalent_wavevectors": 2, "frequency_cm-1": 10, "speed_km_per_s": 2.2, "lifetime_ps": 100, "percent_of_heat": 1.0}, {"branch": 1, "at": "q = (1/9, 1/17, 1/9)", "equivalent_wavevectors": 4, "frequency_cm-1": 19, "speed_km_per_s": 1.9, "lifetime_ps": 67, "percent_of_heat": 0.8}, {"branch": 3, "at": "q = (0, 0, 1/9)", "equivalent_wavevectors": 2, "frequency_cm-1": 17, "speed_km_per_s": 3.4, "lifetime_ps": 30, "percent_of_heat": 0.8}, {"branch": 2, "at": "q = (1/9, 2/17, 1/9)", "equivalent_wavevectors": 4, "frequency_cm-1": 26, "speed_km_per_s": 2.0, "lifetime_ps": 64, "percent_of_heat": 0.8}], "heat_capacity_weighted_anharmonic_linewidth_percent_of_frequency": 1.9, "cubic_forces_at_classical_thermal_displacements_percent_of_harmonic": 19, "four_phonon_percent_of_heat_carrying_phonons_scattering": 19, "tunnelling_percent_of_conductivity": 6}, "ground_state": {"method": "r²SCAN+rVV10", "program": "dft", "energy_above_hull_meV_per_atom": 1, "magnetic_order": "none"}, "notes_on_the_results": {"notes": ["The direction of the lowest principal value lies 5° from the normal to a and b.", "The conductivity would be 31% higher without four-phonon scattering, and 2% lower in the relaxation-time approximation.", "Our own correction for the longest sound waves, which phono3py's mesh samples poorly, gives 6% of the conductivity.", "The grains' walls are taken to scatter every phonon. The conductivity in grains includes 0.12 W/(m K) of tunnelling, which was calculated again with the walls' scattering added to the modes' widths. The values by axis within one grain include tunnelling.", "Tunnelling isn't calculated again for the mean values without four-phonon scattering and with one isotope of each element, but is held at 0.12 W/(m K).", "By the fitted force constants, the lowest optical mode at Γ is 58 cm⁻¹, with 43% of its kinetic energy on Br (29% on Br1 and 15% on Br2), 40% on Sr (22% on Sr1 and 18% on Sr2) and 12% on As; and the lowest mode of the waves that double the cell, at q = (1/2, 0, 1/2), is 40 cm⁻¹, with 48% of its kinetic energy on Sr (42% on Sr2), 29% on Br (29% on Br2) and 23% on As. Under 40 cm⁻¹ the fit can be off by tens of cm⁻¹, and can hide a weak instability. A mode can be low because its atoms are heavy, so these shares needn't show which atom is held most loosely.", "A separate calculation of its harmonic spectrum, by frozen waves, found no imaginary mode at its own wavevectors."]}, "run_times": {"this_property": ["Drawing of randomly displaced supercells: 2 s on 4 vCPUs (AMD EPYC).", "r²SCAN+rVV10 single point, 142 runs: from 4 s (24 atoms, 12 k-points) to 49 s (40 atoms, 8 k-points) on 16 vCPUs, summing to 18 min.", "r²SCAN+rVV10 single point, 40 runs: from 8 s (24 atoms, 8 k-points) to 11 s (32 atoms, 4 k-points) on 4 vCPUs (AMD EPYC), summing to 6.3 min.", "r²SCAN DFPT permittivity and Born charges with their ground state (8 atoms, 54 k-points, further k-points of its own for the field's response): 22 s on 16 vCPUs (AMD EPYC).", "phono3py and FourPhonon, phonon Boltzmann transport with three-phonon scattering and randomly sampled four-phonon processes, after a fit of force constants to given forces (8 atoms, 1,377 three-phonon q-points): 4.8 min on 16 vCPUs (Intel Xeon).", "Together these used 6.7 vCPU-hours."]}}